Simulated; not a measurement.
{"formula": "V6PtAs", "space_group": "Pm-3", "property": "magnetic ground state among collinear orders", "method": {"name": "r²SCAN", "program": "dft", "known_error": "On metals of V to Ni other than oxides and halides in our tests, it told rightly whether a magnet has a net moment or is an antiferromagnet in 82 of 96, made strong magnets' net moments 14% too large on average, and gave moments to 13 of 22 that have no magnetic order. Its competing phases and elements may have used any of our builds. Put on one zero, their energies agreed within 0.13 meV per atom in nine of ten, but about one magnetic run in fifty ended in another state."}, "notes": ["The moments are spins alone, and a site's is that within a sphere whose radius is about 0.4 of its atom's shortest bond.", "The values with spin–orbit coupling rest on a further run, with no atom moved and the spins started along c. All the others leave it out.", "Plain r²SCAN's moments in the antiferromagnetic metals that we tested were about right where the measured ones are large, but 1 to 2 μB too high where those are about 2 μB or less. Plain r²SCAN also gives moments, small or large, to many metals that have no magnetic order."], "caution": "Some of these results are doubtful; see the notes after them.", "structure": {"cell": {"a": 4.764}, "sites": [["V", "6f", 0.2517, 0, 0.5], ["Pt", "1a", 0, 0, 0], ["As", "1b", 0.5, 0.5, 0.5]], "relaxed_in": "r²SCAN", "starting_structure": "a calculated one from the Open Quantum Materials Database"}, "values": {"magnetic_order": "antiferromagnetic", "kind_of_order_is_decided_in_this_method": false, "net_moment_μB_per_formula_unit": 0.0, "site_moments_μB": {"V": [0.7, -0.7, 0.29, -0.29, 0.2, -0.2]}, "with_spin_orbit": {"sizes_of_spin_moments_μB": {"V": {"from": 0.13, "to": 0.65}}}, "without_it_on_the_same_k_points": {"sizes_of_spin_moments_μB": {"V": {"from": 0.19, "to": 0.7}}}, "list_of_orders": [{"order": "the ground state's order (spins opposed in 2/3 of the V–V pairs at 2.36 Å)", "energy_meV_per_magnetic_atom": -0.1}, {"order": "parallel spins (0.2 μB on V)", "energy_meV_per_magnetic_atom": 0}, {"order": "no moments", "energy_meV_per_magnetic_atom": 10.7}]}, "ground_state": {"method": "r²SCAN", "program": "dft", "energy_above_hull_meV_per_atom": 46}, "notes_on_the_results": {"notes": ["By their coarse meshes of k-points, the list's energies can be several meV off.", "The magnetic order is undecided, since the lowest states are too close to rank with confidence. One of them has a net moment of 1.8 μB per formula unit, and the values are for another. Spins are opposed in all of the V–V pairs at 2.37 Å and in all at 2.40 Å.", "This is the lowest state found from ten collinear starts. The list's distances and energies, per magnetic atom, are from rougher runs with fewer k-points, on the structure relaxed from parallel spins. With the two compared states relaxed and with the full k-points, this state lies 3.4 meV per magnetic atom below parallel spins. The atoms that count as magnetic here are 1/3 of the V.", "In its magnetic order, a distortion strains the crystal by up to 0.2%, which is averaged out in the structure that is given."]}}